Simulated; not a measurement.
{"formula": "RbHgCl2F", "space_group": "P2_1/m", "property": "relaxed structure and formation energy", "method": {"name": "r²SCAN+rVV10", "program": "dft"}, "notes": ["A learned potential took the relaxation's first steps, and DFT finished it. No distortion of lower symmetry was looked for, except any that an order of spins or orbitals brings, so the crystal may be unstable against one.", "The values with spin–orbit coupling rest on a further run, with no atom moved. All the others leave it out.", "The hull is built from a list of measured and predicted phases of these elements, in the same method. Most of those were relaxed by a learned potential and then loosely by DFT, which in a few left the potential's cell as it was.", "A label such as Cl1 counts that element's sites, in the structure's order.", "The formation energy is relative to bcc Rb, solid Hg, Cl₂ molecules and F₂ molecules.", "Our list of phases has no other structure of this formula, so none was compared.", "The gap of a halide in r²SCAN+rVV10 is typically 25 to 35% too narrow, by our tests."], "values": {"formation_energy_eV_per_atom": -1.715, "energy_above_hull_meV_per_atom": 15, "cohesive_energy_eV_per_atom": 2.73, "band_gap_eV": 2.86, "gap_is_direct": true, "least_direct_gap_eV": 2.86, "density_g_per_cm3": 5.05, "volume_Å3_per_atom": 24.72, "magnetic_order": "none", "formation_energy_with_spin_orbit_eV_per_atom": -1.71, "band_gap_with_spin_orbit_eV": 2.84, "least_direct_gap_with_spin_orbit_eV": 2.86, "dimensions_of_bonding": 3, "is_polar": false, "nearest_neighbours_Å": {"Hg–F": 2.1, "Hg–Cl": 2.39, "Rb–F": 2.7}, "neighbours": {"Rb": "3 F (2 at 2.70 and 1 at 2.97 Å) and 6 Cl at 3.41 to 3.54 Å [1 more Cl at 3.70 Å]", "Hg": "1 F at 2.10 Å and 3 Cl (1 at 2.39 and 2 at 2.72 Å) [HgFCl₃, with angles of 84, 102, 114 and 169°; 2 more Cl at 3.25 Å]", "Cl1": "2 Hg at 2.72 Å (114° apart) and 3 Rb (1 at 3.41 and 2 at 3.42 Å)", "Cl2": "1 Hg at 2.39 Å and 3 Rb (2 at 3.53 and 1 at 3.54 Å)", "F": "1 Hg at 2.10 Å and 3 Rb (2 at 2.70 and 1 at 2.97 Å)"}, "shortest_distances_of_other_pairs_Å": {"Rb–Hg": 3.77}, "lowest_mixture_of_other_formulas": [{"formula": "Rb2HgCl2F2", "space_group": "I4/mmm", "share_of_atoms": 0.63, "formation_energy_eV_per_atom": -2.107, "structure_is_from": "Alexandria"}, {"formula": "RbHg5Cl11", "space_group": "C2/m", "share_of_atoms": 0.34, "formation_energy_eV_per_atom": -1.037, "structure_is_from": "the Materials Project"}, {"formula": "HgF2", "space_group": "Pnma", "share_of_atoms": 0.03, "formation_energy_eV_per_atom": -1.662, "structure_is_from": "the Materials Project"}], "energy_above_that_mixture_meV_per_atom": 15}, "structure": {"cell": {"a": 7.023, "b": 4.565, "c": 7.913, "beta": 103.01}, "sites": [["Rb", "2e", 0.1206, 0.25, 0.3232], ["Hg", "2e", 0.3923, 0.25, 0.7916], ["Cl", "2e", 0.6179, 0.25, 0.396], ["Cl", "2e", 0.7224, 0.25, 0.9572], ["F", "2e", 0.0887, 0.25, 0.6909]], "relaxed_in": "r²SCAN+rVV10", "before_relaxation": {"source": "a calculated one from the Alexandria database", "space_group": "P2_1/m", "cell": {"a": 7.392, "b": 4.523, "c": 8.703, "beta": 104.74}, "sites": [["Rb", "2e", 0.1336, 0.25, 0.3304], ["Hg", "2e", 0.3828, 0.25, 0.7958], ["Cl", "2e", 0.6134, 0.25, 0.3848], ["Cl", "2e", 0.7038, 0.25, 0.9551], ["F", "2e", 0.0844, 0.25, 0.6982]]}}, "notes_on_the_results": {"notes": ["Through its 3 Cl and 1 F, Hg shares corners with 2 Hg (Hg–Cl–Hg 114°). That count leaves out Rb.", "The HgF₂ in the mixture lies 8 meV per atom below a measured form, which is in space group Fm-3m (COD 1010580).", "No moments survive from a start with parallel spins.", "The band gap is direct, at Γ. The valence bands are as high at the zone-boundary point k = (0.5, 0, 0), to within 0.01 eV. Here k is in the reciprocal axes of the conventional cell."], "on_the_method": {"known_error": "On compounds with a large volume per atom in our tests, it missed measured formation enthalpies by 0.06 eV per atom and volumes by 1.7% on average. Its competing phases and elements may have used any of our builds. Put on one zero, their energies agreed within 0.13 meV per atom in nine of ten, but about one magnetic run in fifty ended in another state."}}, "run_times": {"relaxation_and_ground_state": ["The learned potential PET-MAD, first guess at the structure, which DFT may not use (10 atoms): 14 s on 4 vCPUs (AMD EPYC).", "r²SCAN+rVV10 single point, 3 runs (10 atoms): from 9 s (32 k-points) to 24 s (36 k-points, spin-polarised) on 4 vCPUs (Intel Xeon), summing to 52 s.", "r²SCAN+rVV10 relaxation (10 atoms, 36 k-points, 9 steps): 8 s on 16 vCPUs (AMD EPYC).", "r²SCAN+rVV10 single point with band energies (10 atoms, 36 k-points, bands at 103 k-points): 10 s on 16 vCPUs (Intel Xeon).", "r²SCAN+rVV10 single point with band energies (10 atoms, 36 k-points, bands at 23 k-points): 13 s on 4 vCPUs (Intel Xeon).", "r²SCAN+rVV10+SOC single point with band energies (10 atoms, 32 k-points, bands at 13 k-points): 9 s on 16 vCPUs (Intel Xeon).", "Together these used 12 vCPU-minutes."]}}